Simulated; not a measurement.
{"property": "core-level binding energies and their shifts (XPS)", "surface": "bare β-Si₃N₄(0001)", "species": "EtSH (ethanethiol), adsorbed whole. Its S is bonded to 1 Si of the surface.", "structure_from": "r²SCAN+rVV10 in our DFT code relaxed it, after a search with a learned potential. It's the lowest structure found in which the adsorbate stays whole, but the search also met a lower product of a reaction. In that functional it lies at -1.96 eV from the clean slab and the free adsorbate.", "series": ["Core levels after adsorption of ethyl compounds, EtX, on bare β-Si₃N₄(0001), changing the head group X", "Core levels after adsorption of EtSH on β-Si₃N₄(0001), changing how the surface is ended"], "slab": "The slab was cut from the bulk crystal, with five atomic planes. Its lowest layers are held at the bulk's places, and their cut bonds are capped with H. Its top was annealed with the learned potential PET-MAD-S 1.6, and r²SCAN+rVV10 then chose among several forms. Here its cell has 45 Si, 60 N, 24 H, 2 C and S in all, on 1.50 nm², which makes 0.67 of the added species per nm². This is the cleaved face, whose threefold Si and twofold N atoms have states in the gap. The crystal's own narrow channels run straight through the slab, to its held back. The clean face is metastable, as a rearranged form of a slab of 123 atoms lies about 1.5 eV lower in r²SCAN+rVV10.", "definition": "A binding energy is the energy that takes one electron out of that atom's core shell, with the other electrons relaxed and the nuclei held, as in the main line of an X-ray photoelectron spectrum (XPS). It counts from the clean face's vacuum level, with the substrate's own lines held where they are on the clean face, as spectra are aligned in practice. A measured spectrum counts from the sample's Fermi level, and so lies several eV lower, so it's the distances between the lines here, the substrate's included, that compare with one. A shift is this line less the other, so that a positive one is a higher binding energy. Its initial-state part is the change in the depth of the shell's Kohn–Sham level without a hole, and its final-state part is the rest, which is negative where the hole is better screened. Satellites, multiplets and vibrations are left out.", "method": "Plane-wave PAW DFT in VASP 6.6.1, in r²SCAN, HSE06 and PBEsol, all on that one structure, with a cutoff of 450 eV, real-space projectors, Gaussian smearing of 0.05 eV, the Γ point, and the Coulomb kernel cut off across the vacuum. The PAW files are Si_GW, N_GW, H, C and S_GW. Each energy is the difference of two self-consistent total energies, with and without the hole (ΔSCF). The hole is spherical and has no spin, and the rest of the core is frozen. The runs have no spin. The electron leaves the slab. Our own classical correction turns the thin slab, with a hole in every cell, into a thick solid with one hole. It treats the hole as a charge in a layered dielectric (after Komsa and Pasquarello, Phys. Rev. Lett. 110, 095505, 2013), whose permittivity is the slab's own answer to a field in r²SCAN. With a hole the bands' fillings are held, with few or no empty bands, so VASP's warnings of too few bands and of their order are expected. The energy is minimised until a step gains under 3 meV, or for at most 16 steps (twice, if those still gain over 30), in PBEsol from the ground state's orbitals, and then in each other functional from the last one's. That aims at the state which grows out of the ground state, though where the hole pulls an empty level down, electrons can drift into it. Charges are Bader's, from critic2, and count the hole's own. They're only a rough guide to a shift, since a hole makes its atom's basin swell, and the border between two atoms of one element moves easily. So a species' gain of Bader electrons overstates what the hole draws from the slab, most of all where its atom is bonded to the surface. A bond here is a distance within about 0.4 Å of the sum of two covalent radii.", "scale": "The calculation gives only differences, so each functional is made to match one measured line of each element, which no shift depends on: S 2p3/2 at 170.2 eV in H2S gas (as given by Jolly, 1980); C 1s at 290.84 eV in CH4 gas (as given by Wang and Chong, 2025); Si 2p3/2 at 107.1 eV in SiH4 gas (our estimate from the 107.3 eV that Ozaki et al., 2016 give for Si 2p, which we take for the doublet's centre); N 1s at 405.52 eV in NH3 gas (as given by Jana and Herbert, 2023).", "known_errors": "Our lab check was on OH, water and small molecules on oxides, half of them on TiO₂. r²SCAN missed 14 measured shifts between two lines of one element in one sample by 0.30 eV on average, or 11% of their mean size (HSE06 by 0.31 eV and PBEsol by 0.29 eV), and by 1.1 at most, and had the right sign in 14 of the 14 of 0.2 eV or more. It missed 4 distances between lines of unlike elements by 0.34 eV on average, or 0.16% (HSE06 by 0.26 eV and PBEsol by 0.53 eV), and by 0.5 at most. That met our own marks. It had no case like this one, with such a species on this sort of substrate, so these values' errors may be larger. On the molecules by which we chose the PAW files, r²SCAN's shifts differed on average from those of all-electron PySCF, whose whole core relaxes, by 0.29 eV for S (6%; 6 molecules; 0.05 eV in the final-state part alone), 0.05 eV for C (1%; 10 molecules; 0.03 eV in the final-state part alone), 0.18 eV for Si (7%; 6 molecules; 0.11 eV in the final-state part alone) and 0.04 eV for N (1%; 8 molecules; 0.02 eV in the final-state part alone). In tests on a few insulators and semiconductors, a line moved by 0.03 eV on average and 0.16 at most with the holes twice as far apart, at the same coverage (21 holes, in PBEsol); by 0.03 eV on average and 0.10 at most with a thicker slab (9 holes, in PBEsol); by 0.01 eV on average and 0.08 at most with a finer k-mesh (15 holes, in PBEsol); by 0.03 eV on average and 0.13 at most with a cutoff of 600 eV and exact projectors (9 holes, in r²SCAN). Between our thin slabs of one compound, the distance of the substrate's own lines from each other varies by up to about 0.4 eV (0.7 in SrTiO₃). No shift of a surface species from a free molecule was checked against measurements, and such a one also has the error of the face's vacuum level. The lines are for this coverage, and include the field of the species in the other cells. In three PBEsol tests outside metals, a quarter of the coverage moved a line by 0.14 to 0.37 eV, or 14 to 27% of the species' change to the vacuum level. A line also depends on its structure: bonds 0.02 Å shorter moved one molecule's Hf 4f by 0.22 eV.", "substrate": {"about": "Its own lines are of a hole on one atom near the clean slab's middle, which is only 3 Å under its outermost atoms, moved by their initial-state shifts to the mean of that element's atoms there.", "binding_energy_eV": {"Si 2p3/2": {"r²SCAN": 106.81, "HSE06": 106.81, "PBEsol": 106.73}, "N 1s": {"r²SCAN": 402.64, "HSE06": 402.66, "PBEsol": 402.81}}, "standard_deviation_of_those_atoms'_levels_in_r²SCAN_eV": {"Si": 0.15, "N": 0.25}, "electronic_permittivity_in_the_slab's_middle_in_r²SCAN": 4.3, "change_of_the_vacuum_level_from_the_clean_face's_in_r²SCAN_eV": -0.86}, "lines": [{"line": "S 2p3/2", "atom": "S1", "which_is": "S in EtSH, bonded to H and C, and to Si of the surface", "atoms_like_it_with_itself": 1, "bond_lengths_ang": {"H": [1.35], "C": [1.84], "surface Si": [2.28]}, "height_over_the_clean_face's_outermost_heavy_atom_ang": 1.5, "binding_energy_eV": {"r²SCAN": 170.29, "HSE06": 170.37, "PBEsol": 170.23}, "shifts": [{"from": "free EtSH's S bonded to H and C", "eV": {"r²SCAN": 1.12, "HSE06": 1.18, "PBEsol": 1.02}, "initial-state_part_in_r²SCAN_eV": 2.84, "final-state_part_in_r²SCAN_eV": -1.72}], "in_r²SCAN": {"bader_charge_without_and_with_the_hole_e": [-0.09, -0.13], "species'_gain_of_bader_electrons_with_the_hole": 0.29, "correction_for_the_hole's_images_already_included_eV": 2.1}}, {"line": "C 1s", "atom": "C2", "which_is": "C in EtSH, bonded to 2 H, C and S", "atoms_like_it_with_itself": 1, "bond_lengths_ang": {"H": [1.09, 1.09], "C": [1.51], "S": [1.84]}, "height_over_the_clean_face's_outermost_heavy_atom_ang": 2.1, "binding_energy_eV": {"r²SCAN": 291.42, "HSE06": 291.51, "PBEsol": 291.38}, "shifts": [{"from": "free EtSH's C bonded to 2 H, C and S", "eV": {"r²SCAN": -0.12, "HSE06": -0.04, "PBEsol": -0.2}, "initial-state_part_in_r²SCAN_eV": 1.35, "final-state_part_in_r²SCAN_eV": -1.47}], "in_r²SCAN": {"bader_charge_without_and_with_the_hole_e": [-0.09, -1.06], "species'_gain_of_bader_electrons_with_the_hole": 0.24, "correction_for_the_hole's_images_already_included_eV": 2.17}}, {"line": "C 1s", "atom": "C3", "which_is": "C in EtSH, bonded to 3 H and C", "atoms_like_it_with_itself": 1, "bond_lengths_ang": {"H": [1.09, 1.09, 1.09], "C": [1.51]}, "height_over_the_clean_face's_outermost_heavy_atom_ang": 3.0, "binding_energy_eV": {"r²SCAN": 290.94, "HSE06": 290.95, "PBEsol": 290.9}, "shifts": [{"from": "free EtSH's C bonded to 3 H and C", "eV": {"r²SCAN": 0.04, "HSE06": 0.05, "PBEsol": -0.02}, "initial-state_part_in_r²SCAN_eV": 1.12, "final-state_part_in_r²SCAN_eV": -1.08}], "in_r²SCAN": {"bader_charge_without_and_with_the_hole_e": [0.01, -1.11], "species'_gain_of_bader_electrons_with_the_hole": 0.14, "correction_for_the_hole's_images_already_included_eV": 2.35}}, {"line": "Si 2p3/2", "atom": "Si4", "which_is": "surface Si bonded to 3 N, and to S of the species", "atoms_like_it_with_itself": 1, "bond_lengths_ang": {"N": [1.62, 1.73, 1.8], "species S": [2.28]}, "height_over_the_clean_face's_outermost_heavy_atom_ang": -0.3, "binding_energy_eV": {"r²SCAN": 106.87, "HSE06": 106.93, "PBEsol": 106.8}, "shifts": [{"from": "the substrate's own line", "eV": {"r²SCAN": 0.06, "HSE06": 0.12, "PBEsol": 0.07}, "initial-state_part_in_r²SCAN_eV": 0.16, "final-state_part_in_r²SCAN_eV": -0.1}], "in_r²SCAN": {"bader_charge_without_and_with_the_hole_e": [2.96, 2.63], "correction_for_the_hole's_images_already_included_eV": 1.91}}], "agreement_of_the_functionals": {"shifts_whose_sign_they_agree_on": 1, "shifts_whose_sign_they_disagree_on": 0, "other_shifts_within_0.1_eV_of_zero_in_one_or_more": 3, "their_mean_span": "0.11 eV, or 34% of the shifts' mean size"}, "clean_face's_top_atoms'_binding_energies_in_r²SCAN_eV": ["Si bonded to 3 N, 0.5 Å deep: 107.24", "Si bonded to 4 N, 1.6 Å deep: 106.64"], "structure": {"about": "In Å, with z along the outward normal. The atoms with lines are numbered, and the rest of the species and the slab's nearest atoms follow.", "cell_ang": [[13.158, 0.0, 0.0], [-6.579, 11.395, 0.0], [0.0, 0.0, 22.0]], "atoms": ["S1 0.00 0.00 0.00", "C2 0.08 1.74 0.61", "C3 1.32 2.03 1.43", "Si4 1.36 0.14 -1.83", "H 1.29 3.07 1.75", "H 1.37 1.40 2.32", "H 2.21 1.89 0.82", "H -0.84 1.87 1.18", "H 0.04 2.35 -0.29", "H 1.02 -0.46 0.76", "N 2.27 1.48 -1.76", "N 0.35 -0.02 -3.23", "N 2.32 -1.36 -1.55", "N -1.84 1.04 -1.77", "N -0.12 4.77 -1.75", "Si 2.79 2.23 -3.15", "Si 1.29 0.05 -4.69", "Si 1.47 -2.78 -2.01", "Si 3.98 -1.39 -2.02", "Si -1.37 0.21 -3.18", "Si -2.62 2.42 -2.03", "N 2.29 1.46 -4.68", "N -0.11 -2.79 -1.75", "Si 1.46 4.78 -2.01", "N 2.31 -1.37 -4.68", "N 4.44 -0.33 -3.26"]}, "run_times": ["the ground state of a slab in VASP, in PBEsol and then r²SCAN and then HSE06, with its answer to a field (132 atoms): 910 s on 16 vCPUs (Intel Xeon).", "a core hole of a slab in VASP, in PBEsol and then r²SCAN and then HSE06, 4 runs (132 atoms): 713 to 912 s each on 16 vCPUs (AMD EPYC)."]}